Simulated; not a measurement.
{"formula": "TlCu3S2", "space_group": "C2/m", "property": "band gap", "method": {"name": "HSE06, without phonons or spin–orbit coupling, but for the values that name the coupling", "program": "dft", "known_error": "In our tests on 80 compounds of Cu or Ag, HSE06 missed the measured gap by 0.35 eV on average, and was usually too narrow."}, "notes": ["HSE06's band edges were sought on its k-mesh, at points where the ground state's bands lie at or near their edges, and where its own levels pointed to a narrower gap. So a place that symmetry doesn't fix is usually taken from those bands, and is only rough.", "The change that spin–orbit coupling makes to the gap is from HSE06 made self-consistent with it.", "Coordinates of k are in the reciprocal axes of the conventional cell."], "caution": "The crystal's structure or ground state is in some doubt; see the notes after the results.", "structure": {"cell": {"a": 14.425, "b": 3.808, "c": 8.417, "beta": 110.99}, "sites": [["Tl", "4i", 0.1393, 0, 0.0504], ["Cu", "4i", 0.0584, 0, 0.4046], ["Cu", "4i", 0.3131, 0, 0.5769], ["Cu", "4i", 0.4115, 0, 0.3625], ["S", "4i", 0.1865, 0, 0.6678], ["S", "4i", 0.4757, 0, 0.7681]], "relaxed_in": "r²SCAN", "starting_structure": "a calculated one from the Materials Project"}, "values": {"band_gap_eV": 1.14, "gap_type": "indirect", "valence_top_at": "near k = (0.5, 0, −0.5)", "conduction_bottom_at": "near k = (0, 0.4, 0)", "least_direct_gap_eV": 1.32, "least_direct_gap_at": "near k = (0.55, 0, 0.19)", "band_gap_with_spin_orbit_eV": 1.0, "least_direct_gap_with_spin_orbit_eV": 1.24}, "ground_state": {"method": "r²SCAN", "program": "dft", "energy_above_hull_meV_per_atom": 9, "band_gap_eV": 0.55, "band_gap_with_spin_orbit_eV": 0.42, "magnetic_order": "none"}, "notes_on_the_results": {"notes": ["The remaining notes are on the crystal's structure and ground state.", "Learned potentials relaxed some other structures of this formula and put them higher, and DFT didn't calculate them, so one may still be lower."]}, "run_times": {"this_property": ["HSE06 single point with band energies, 2 runs (12 atoms): 18 s (20 k-points, bands at 3 k-points) and 43 s (80 k-points, bands at 7 k-points) on 16 vCPUs (AMD EPYC).", "HSE06+SOC single point with band energies (12 atoms, 20 k-points, bands at 3 k-points): 2.0 min on 16 vCPUs (AMD EPYC).", "Together these used 48 vCPU-minutes."]}}